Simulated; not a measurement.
{"what": "the O 1s, Si 2p, In 3d and Zn 2p XPS lines at a defect", "defect": "a vacancy of O", "passivant": "H", "place": "0.3 Å into the amorphous SiO₂ from interface 1, amorphous InGaZnO₄ under amorphous SiO₂", "stack": "amorphous SiO₂ on amorphous InGaZnO₄", "series": ["XPS lines: the passivants of one O vacancy (at O207, a vacancy of O) in a stack of amorphous SiO₂ on amorphous InGaZnO₄, by the passivant"], "model": "The clean cell has 245 atoms and is 11.0 × 11.0 Å in the plane. It repeats 14 Å of amorphous InGaZnO₄ and 12 Å of amorphous SiO₂, with no vacuum. The periodic stack has 14 Å of amorphous InGaZnO₄ and 12 Å of amorphous SiO₂, with two abrupt interfaces and no hydrogen. Both glasses were melted and quenched together, with walls to keep their cations from mixing, on the learned potential NEP89, and then annealed on the learned potential PET-MAD, while a restraint kept the layers from polarising along the normal. This one was chosen from 8 that r²SCAN relaxed, by their energies, gaps, built-in fields and odd coordinations. r²SCAN aged it by keeping whichever of 644 local disturbances lowered it, and relaxed its atoms and its period at a fixed area. The disorder of so small a cell leaves a built-in field of about 0.6 V/nm in the amorphous SiO₂, in r²SCAN. It is one model of many possible local structures.", "method": "XPS binding energies by ΔSCF in VASP 6.6.1, with plane waves to 420 eV and PAW potentials, in the screened hybrid HSE06, the meta-GGA r²SCAN and the GGA PBEsol, each self-consistent. A binding energy is the total energy with one core electron taken from one atom, less the ground state's, with the atoms held. The valence electrons relax about the hole. The hole is spherical and has no spin, and the other core electrons are frozen, so there are no multiplets, spin–orbit splittings, satellites or widths. The structures were relaxed beforehand in our DFT code's HSE06. The runs have the one k-point (¼, ¼, ¼). The electron leaves the cell, and the hole's periodic images are removed by this study's own solution of Komsa and Pasquarello's model, with the layers' calculated optical permittivities. That leaves a lone hole at its nearest interface, with the thick layer on each side going on for ever, and with any layer of under 8.5 Å between them as it is. No layer has free carriers. The defect has the lowest form that a search found near its site, from starts that were built by rule or proposed by learned potentials. It's named as it was built, and its bonds show what it became. Only a few of the added and near atoms have a hole. Most near ones were picked for a bond to an added atom or for the largest change of their potential in our DFT code, so they aren't typical. Each charge has the spin that a search for lower electronic states found in our DFT code, and keeps it with the hole. Of the charges that stayed at the defect, those given are up to three that HSE06 has lowest as the Fermi level crosses the upper half of the gap of amorphous InGaZnO₄, with the one at its top, and the neutral one of a bare O vacancy. None under −4 was tried, and those over +4 only for some impurities and added protons. The defect's own images are removed by that model too, with static permittivities, and its cell is lined up with the clean stack at the far atoms. The PAW files are Ga_d, H, In_d, O, Si_GW and Zn. VASP's warning from BRMIX comes once, as a charged cell's run starts from neutral atoms' densities, and is harmless there. Where mixing didn't settle, a run went on by direct minimisation, and any error from FEXCP is that first try's.", "known_errors": "Against measurements, this study's HSE06 values (r²SCAN's at metals) were off on average by 0.32 eV (28.4%) in 55 shifts of atoms at interfaces or defects (with the right sign in 50 of the 51 of 0.3 eV or more), 0.33 eV (12.1%) in 16 shifts between layers (with the right sign in 16 of the 16 of 0.3 eV or more) and 0.42 eV (42% of a typical shift of 1 eV) in 38 lines counted from another element's or from a metal's Fermi level. Our marks are 25% with nine right signs in ten for each of the first two groups, and 0.5 eV for the third. By those, the first misses. Without GeO₂'s values, whose miss led us to change Ge's PAW file, the first group was 0.29 eV (26.6%) off, and the first misses. 49 more measured values have no calculated one. A measured peak's assignment to a bonding is itself often inferred, and some were measured on another shell, as Ga's and Ge's 3d. Of the shifts in the first two groups, O's 12 were 0.50 eV (32.1%) off; Si's 36 were 0.20 eV (10.8%) off; In's 2 were 0.20 eV (41%) off, too small. As a test of the frozen core, HSE06's shifts between gas molecules were set against all-electron ΔSCF in PySCF: O 1s was, on average over 15 shifts, 0.02 eV (1%) off; Si 2p was, on average over 5 shifts, 0.26 eV (12%) too large; In 3d was, in one shift, within 0.01 eV (1%); Zn 2p was, on average over 2 shifts, 0.07 eV (5%) too small. In r²SCAN, a cell of twice the area moved six shifts in three clean stacks by up to 0.04 eV (4% of a shift of 1 eV), and a 4 × 4 mesh of k-points by up to 0.01. A shift between two layers includes this model's interface dipole. Its error can only be judged from the band offsets, which have the functional's own error too. In our DFT code's HSE06 its barrier for holes from amorphous InGaZnO₄ into amorphous SiO₂, as a mean over its interfaces, is 0.81 eV (51%) under one laboratory's measurement. Over this study's defects the size checks average 0.02, 0.03 and 0.07 eV at charges 0, ±1 and ±2 (about 9, 3 and 6% of the initial-state changes), though far-reaching forms have none. At ±3 and ±4, where few have one, the correction for the defect's images averages 0.4 eV (25%). No higher charge has one, so those are the least sure. ", "notes": ["With the defect in charge +3, the passivant has left the vacancy's neighbours, and bonds only to O196; H246 lies 3.1 Å from the site of O207, on which it was put; 10 bonds beyond the defect's own atoms have formed or broken, so the changes include a rearrangement of the stack.", "A hole and its periodic images can pull an empty level under the filled ones, and the lowest state then has electrons in that level, which sudden photoemission need not put there. Where that happened or was likely, or the run didn't settle, the value is instead that of the state which direct minimisation reaches from the ground state's orbitals, with no empty bands, of which VASP warns. That is so in r²SCAN and PBEsol for Si151 in charge +3 and In28 in charge +3."], "conventions": "A shift is positive where the binding energy is higher, and counts from a layer's mean line in the clean stack: O 1s, In 3d and Zn 2p from that of the amorphous InGaZnO₄ and Si 2p from that of the amorphous SiO₂. A mean line is that of the layer's regular inner atoms, with their mean initial state and the mean screening of up to three of them. A shift's initial-state part is that of the core's Kohn–Sham level in the ground state, and its final-state part is the rest, which comes from how the hole is screened. Each binding energy is calculated as a difference from the same line in a gas, and put on an absolute scale by the measured O 1s at 539.9 eV in H₂O (as given in Huang, J. Chem. Theory Comput., 20, 7990, 2024), Si 2p at 107.3 eV in SiH₄ (as given in Ozaki, arXiv:1607.05544, 2016) and Zn 2p₃/₂ at 1029.1 eV in Zn (as given in J. Chem. Phys., 68, 696, 1978). A shift uses no measured value. The valence edge of amorphous InGaZnO₄ is its bulk's, at the layer's middle in the clean stack, in each functional's own bands, and a crystal's includes spin–orbit coupling. Its distance from this cell's last filled level is our DFT code's, with r²SCAN's for PBEsol. A measurement from the Fermi level is higher by that level's height over the edge. An IAO charge is an atom's charge in our DFT code's intrinsic atomic orbitals, in HSE06, without the hole. Atoms keep their numbers in the clean stack. A depth counts from the plane that divides two layers, which an interface's own atoms can lie on either side of. Interface 1 is amorphous InGaZnO₄ under amorphous SiO₂. Interface 2 is amorphous InGaZnO₄ over amorphous SiO₂. Added atoms follow the last. A change is an atom's binding energy with the defect, less its own in the clean stack. Places in Å count from the defect's centre, with z across the layers. In the model of the images the defect is three Gaussian charges of either sign, at that centre and 4 Å above and below it, which add up to its own and are fitted to the far atoms' levels.", "mean_lines_of_the_clean_stack": [{"line": "In 3d", "layer": "amorphous InGaZnO₄", "inner_atoms": 8, "of_which_a_hole_counts_in_the_mean": 3, "shift_eV": "the zero", "In 3d binding energy from the valence edge of amorphous InGaZnO₄, less that of gaseous InCl₃ from the vacuum, eV": {"HSE06": -11.27, "r²SCAN": -10.46, "PBEsol": -10.17}, "standard_deviation_of_their_initial_state_shifts_in_PBEsol_eV": 0.14, "slope_of_the_layer's_initial_state_shifts_along_z_in_PBEsol_eV_per_nm": -0.1, "part of the line that is screening by the other layers, in the continuum model, eV": 0.06}, {"line": "Zn 2p", "layer": "amorphous InGaZnO₄", "inner_atoms": 12, "of_which_a_hole_counts_in_the_mean": 3, "shift_eV": "the zero", "Zn 2p₃/₂ binding energy from the valence edge of amorphous InGaZnO₄, eV": {"HSE06": 1019.2, "r²SCAN": 1019.91, "PBEsol": 1020.07}, "standard_deviation_of_their_initial_state_shifts_in_PBEsol_eV": 0.22, "slope_of_the_layer's_initial_state_shifts_along_z_in_PBEsol_eV_per_nm": -0.1, "part of the line that is screening by the other layers, in the continuum model, eV": 0.05}, {"line": "O 1s", "layer": "amorphous InGaZnO₄", "inner_atoms": 48, "of_which_a_hole_counts_in_the_mean": 3, "shift_eV": "the zero", "O 1s binding energy from the valence edge of amorphous InGaZnO₄, eV": {"HSE06": 527.8, "r²SCAN": 528.65, "PBEsol": 529.04}, "standard_deviation_of_their_initial_state_shifts_in_PBEsol_eV": 0.29, "slope_of_the_layer's_initial_state_shifts_along_z_in_PBEsol_eV_per_nm": -0.1, "part of the line that is screening by the other layers, in the continuum model, eV": 0.04}, {"line": "Si 2p", "layer": "amorphous SiO₂", "inner_atoms": 19, "of_which_a_hole_counts_in_the_mean": 3, "shift_eV": "the zero", "Si 2p binding energy from the valence edge of amorphous InGaZnO₄, eV": {"HSE06": 100.33, "r²SCAN": 101.15, "PBEsol": 101.21}, "standard_deviation_of_their_initial_state_shifts_in_PBEsol_eV": 0.23, "slope_of_the_layer's_initial_state_shifts_along_z_in_PBEsol_eV_per_nm": 0.53, "part of the line that is screening by the other layers, in the continuum model, eV": -0.11}, {"line": "O 1s", "layer": "amorphous SiO₂", "inner_atoms": 37, "of_which_a_hole_counts_in_the_mean": 3, "shift_eV": {"HSE06": 1.6, "r²SCAN": 1.64, "PBEsol": 1.53}, "O 1s binding energy from the valence edge of amorphous InGaZnO₄, eV": {"HSE06": 529.41, "r²SCAN": 530.29, "PBEsol": 530.57}, "standard_deviation_of_their_initial_state_shifts_in_PBEsol_eV": 0.22, "slope_of_the_layer's_initial_state_shifts_along_z_in_PBEsol_eV_per_nm": 0.53, "part of the line that is screening by the other layers, in the continuum model, eV": -0.09}], "the_same_atoms_in_the_clean_stack": [{"atom": "O196", "place": "1.8 Å into the amorphous InGaZnO₄ from interface 1", "bonds_angstrom": {"Ga18": 1.837, "In28": 2.155, "In26": 2.161}, "bond_angles_degrees": [103, 115, 133], "iao_charge": -0.86, "O 1s shift, eV": {"PBEsol": -0.34}, "parts_of_PBEsol's_shift_eV": {"initial_state": -0.48, "final_state": 0.14}}, {"atom": "Si151", "place": "1.1 Å into the amorphous SiO₂ from interface 1", "bonds_angstrom": {"O230": 1.612, "O244": 1.624, "O207": 1.625, "O184": 1.635}, "iao_charge": 1.76, "Si 2p shift, eV": {"r²SCAN": -0.7}, "parts_of_PBEsol's_shift_eV": {"initial_state": -0.31, "final_state": -0.38}}, {"atom": "In28", "place": "0.2 Å into the amorphous SiO₂ from interface 1", "bonds_angstrom": {"O131": 1.981, "O136": 2.146, "O207": 2.146, "O196": 2.155, "O223": 2.243}, "iao_charge": 1.3, "In 3d shift, eV": {"HSE06": 0.32, "r²SCAN": 0.31, "PBEsol": 0.3}, "parts_of_PBEsol's_shift_eV": {"initial_state": 0.0, "final_state": 0.3}}, {"atom": "Zn53", "place": "1.2 Å into the amorphous InGaZnO₄ from interface 1", "bonds_angstrom": {"O207": 1.939, "O83": 1.948, "O85": 1.974, "O243": 1.981}, "iao_charge": 1.53, "Zn 2p shift, eV": {"HSE06": -0.09, "r²SCAN": -0.08, "PBEsol": -0.07}, "parts_of_PBEsol's_shift_eV": {"initial_state": -0.16, "final_state": 0.09}}], "with_the_defect": [{"charge": "+3", "net_spin_moment_mu_B": 0, "Fermi levels at which our DFT code's HSE06 has it lowest of the charges that stayed at the defect, in eV over the valence edge of amorphous InGaZnO₄ where that layer comes nearest, in a gap of 2.62 eV": [0.0, 2.11], "place": "1.2 Å into the amorphous InGaZnO₄ from interface 1", "new_bonds_angstrom": {"Ga9–O231": 2.15, "In26–O234": 2.44, "In28–O127": 2.09, "Zn49–O61": 2.23, "Zn53–O123": 2.17, "Zn54–O108": 2.24, "O196–H246": 0.98}, "broken_bonds_angstrom": {"In25–O184": 3.01, "In28–O196": 3.45, "Zn49–O178": 2.42, "Zn54–O61": 3.01}, "atoms_with_a_hole": [{"atom": "O196", "which": "bonded to the added H", "place": "2.0 Å into the amorphous InGaZnO₄ from interface 1", "bonds_angstrom": {"H246": 0.98, "Ga18": 1.855, "In26": 2.287}, "bond_angles_degrees": [95, 99, 146], "iao_charge": -0.78, "O 1s shift, eV": {"HSE06": 1.9, "PBEsol": 1.67}, "parts_of_PBEsol's_shift_eV": {"initial_state": 0.8, "final_state": 0.87}, "change_eV": {"HSE06": 2.27, "r²SCAN": 2.23, "PBEsol": 2.01}, "parts_of_PBEsol's_change_eV": {"initial_state": 1.28, "final_state": 0.73}}, {"atom": "Si151", "which": "5.0 Å from the defect's centre", "place": "1.7 Å into the amorphous SiO₂ from interface 1", "bonds_angstrom": {"O184": 1.548, "O244": 1.553, "O230": 1.565}, "bond_angles_degrees": [116, 120, 124], "iao_charge": 1.83, "parts_of_PBEsol's_shift_eV": {"initial_state": 1.96, "final_state": -0.39}, "change_eV": {"HSE06": 2.55, "r²SCAN": 2.41, "PBEsol": 2.27}, "parts_of_PBEsol's_change_eV": {"initial_state": 2.27, "final_state": 0.0}}, {"atom": "In28", "which": "3.1 Å from the defect's centre", "place": "0.7 Å into the amorphous SiO₂ from interface 1", "bonds_angstrom": {"O131": 1.948, "O223": 2.053, "O127": 2.085, "O136": 2.197}, "iao_charge": 1.35, "In 3d shift, eV": {"HSE06": 1.99, "r²SCAN": 1.92, "PBEsol": 1.83}, "parts_of_PBEsol's_shift_eV": {"initial_state": 1.62, "final_state": 0.21}, "change_eV": {"HSE06": 1.67, "r²SCAN": 1.61, "PBEsol": 1.53}, "parts_of_PBEsol's_change_eV": {"initial_state": 1.61, "final_state": -0.08}}, {"atom": "Zn53", "which": "4.3 Å from the defect's centre", "place": "1.3 Å into the amorphous InGaZnO₄ from interface 1", "bonds_angstrom": {"O83": 1.861, "O243": 1.891, "O85": 2.012, "O123": 2.172}, "iao_charge": 1.53, "Zn 2p shift, eV": {"HSE06": 1.17, "r²SCAN": 1.14, "PBEsol": 1.09}, "parts_of_PBEsol's_shift_eV": {"initial_state": 1.14, "final_state": -0.05}, "change_eV": {"HSE06": 1.27, "r²SCAN": 1.21, "PBEsol": 1.17}, "parts_of_PBEsol's_change_eV": {"initial_state": 1.3, "final_state": -0.13}}], "near_atoms_angstrom": {"H246": [0.0, 0.0, 0.0], "O196": [-0.28, 0.6, -0.72], "O212": [-0.16, -1.44, 1.09], "Ga18": [-2.08, 0.16, -0.79], "O136": [2.1, 0.73], "In26": [0.55, -1.82], "O220": [1.42, -1.46], "O64": [-2.62, 0.9], "Si165": [-1.67, -1.69, 1.59], "In22": [1.21, -2.64, 0.09], "In28": [1.36, 1.99, 1.97], "O70": [-2.27, -1.39], "Zn50": [-0.6, -1.94, -2.64], "O83": [-2.79, -0.78], "O226": [1.63, 2.54, -2.24], "O131": [0.38, 1.38, 3.54], "O209": [-0.13, -3.53, -1.47], "Zn53": [-2.47, 3.51, -0.03], "Si151": [-3.6, 1.95, 2.93]}, "PBEsol's initial-state changes of the near atoms' lines, with no hole, eV": {"O196 1s": 1.28, "O212 1s": 0.94, "Ga18 2p": 0.86, "O136 1s": 1.0, "In26 3d": 0.75, "O220 1s": 0.59, "O64 1s": 1.08, "Si165 2p": 1.11, "In22 3d": 0.61, "In28 3d": 1.61, "O70 1s": 0.7, "Zn50 2p": 0.61, "O83 1s": 1.13, "O226 1s": 0.59, "O131 1s": 1.83, "O209 1s": 0.51}}, {"charge": "+1", "net_spin_moment_mu_B": 0, "Fermi levels at which our DFT code's HSE06 has it lowest of the charges that stayed at the defect, in eV over the valence edge of amorphous InGaZnO₄ where that layer comes nearest, in a gap of 2.62 eV": [2.12, 2.62], "place": "0.4 Å into the amorphous SiO₂ from interface 1", "new_bonds_angstrom": {"In28–O127": 2.24, "Zn53–H246": 1.9, "Si151–H246": 1.53}, "atoms_with_a_hole": [{"atom": "O196", "which": "2.8 Å from the defect's centre", "place": "1.6 Å into the amorphous InGaZnO₄ from interface 1", "bonds_angstrom": {"Ga18": 1.864, "In28": 2.147, "In26": 2.339}, "bond_angles_degrees": [99, 117, 130], "iao_charge": -0.87, "O 1s shift, eV": {"HSE06": 0.17, "r²SCAN": 0.15, "PBEsol": 0.14}, "parts_of_PBEsol's_shift_eV": {"initial_state": 0.21, "final_state": -0.07}, "change_eV": {"HSE06": 0.54, "r²SCAN": 0.52, "PBEsol": 0.48}, "parts_of_PBEsol's_change_eV": {"final_state": -0.21}}, {"atom": "Si151", "which": "bonded to the added H", "place": "1.2 Å into the amorphous SiO₂ from interface 1", "bonds_angstrom": {"H246": 1.527, "O230": 1.602, "O244": 1.604, "O184": 1.609}, "iao_charge": 1.61, "parts_of_PBEsol's_shift_eV": {"initial_state": 0.22, "final_state": -0.59}, "change_eV": {"HSE06": 0.42, "r²SCAN": 0.36}, "parts_of_PBEsol's_change_eV": {"initial_state": 0.53, "final_state": -0.2}}, {"atom": "In28", "which": "2.9 Å from the defect's centre", "place": "0.2 Å into the amorphous SiO₂ from interface 1", "bonds_angstrom": {"O131": 1.978, "O196": 2.147, "O136": 2.192, "O223": 2.193, "O127": 2.244}, "iao_charge": 1.28, "In 3d shift, eV": {"HSE06": 0.94, "r²SCAN": 0.9, "PBEsol": 0.85}, "parts_of_PBEsol's_shift_eV": {"initial_state": 0.64, "final_state": 0.21}, "change_eV": {"HSE06": 0.62, "r²SCAN": 0.59, "PBEsol": 0.55}, "parts_of_PBEsol's_change_eV": {"initial_state": 0.63, "final_state": -0.08}}, {"atom": "Zn53", "which": "bonded to the added H", "place": "1.1 Å into the amorphous InGaZnO₄ from interface 1", "bonds_angstrom": {"H246": 1.904, "O83": 1.912, "O243": 1.951, "O85": 1.986}, "iao_charge": 1.52, "Zn 2p shift, eV": {"r²SCAN": 0.68, "PBEsol": 0.61}, "parts_of_PBEsol's_shift_eV": {"initial_state": 0.64, "final_state": -0.03}, "change_eV": {"HSE06": 0.79, "r²SCAN": 0.75, "PBEsol": 0.68}, "parts_of_PBEsol's_change_eV": {"initial_state": 0.79, "final_state": -0.11}}], "near_atoms_angstrom": {"H246": [0.0, 0.0, 0.0], "Si151": [-1.3, -0.13, 0.8], "Zn53": [0.13, 1.09, -1.56], "O244": [-1.53, 1.35, 1.37], "O230": [-0.92, -1.15, 1.97], "O184": [-2.5, -0.56, -0.18], "O83": [-0.81, -0.2, -2.62], "O196": [1.66, -0.92, -2.01], "O243": [-0.32, 2.7, -0.57], "O64": [-2.6], "In28": [2.79, -0.56, -0.22], "O131": [2.21, -0.74, 1.66], "Ga18": [0.04, -1.8, -2.24], "Si174": [-0.89, 2.77, 0.95], "O223": [2.72, 1.56, -0.81], "O116": [0.36, 3.07, 1.9], "Zn52": [-2.71, -2.49, -0.42]}, "PBEsol's initial-state changes of the near atoms' lines, with no hole, eV": {"Si151 2p": 0.53, "Zn53 2p": 0.79, "O244 1s": 0.63, "O230 1s": 0.59, "O184 1s": 0.45, "O83 1s": 0.41, "O243 1s": 0.46, "O64 1s": 0.49, "In28 3d": 0.63, "Ga18 2p": 0.47, "Si174 2p": 0.4, "O223 1s": 0.61, "O116 1s": 0.3, "Zn52 2p": 0.32}}], "agreement_of_the_functionals_on_the_changes": {"margin": 0.1, "all methods": {"on_each_atom's_sign": {"agree": 8, "disagree": 0}, "on_each_pair's_order": {"agree": 27, "disagree": 0, "too_close_to_tell": 1}}, "r²SCAN against HSE06": {"on_each_atom's_sign": {"agree": 8, "disagree": 0}, "on_each_pair's_order": {"agree": 27, "disagree": 0, "too_close_to_tell": 1}, "mean_difference": -0.0562, "mean_absolute_difference_as_percent_of_the_mean_size": 4.4, "mean_absolute_difference_in_changes_between_atoms_as_percent_of_their_mean_size": 3.9}, "PBEsol against HSE06": {"on_each_atom's_sign": {"agree": 8, "disagree": 0}, "on_each_pair's_order": {"agree": 27, "disagree": 0, "too_close_to_tell": 1}, "mean_difference": -0.139, "mean_absolute_difference_as_percent_of_the_mean_size": 11.0, "mean_absolute_difference_in_changes_between_atoms_as_percent_of_their_mean_size": 9.7}}, "median minutes for one hole on 32 CPUs, with each functional starting from the last one's orbitals": {"PBEsol": 6.7, "r²SCAN": 6.3, "HSE06": 61.7}, "run_times": ["single points of the ground state in VASP, in PBEsol, then r²SCAN, then HSE06, 3 runs (245 atoms): 4,713 to 5,166 s each on 32 vCPUs (AMD EPYC, Intel Xeon).", "single points with a core hole in VASP, in PBEsol, then r²SCAN, then HSE06, 27 runs (245 atoms): 2,854 to 8,041 s each on 32 vCPUs (AMD EPYC, Intel Xeon).", "single points with a core hole and no empty bands in VASP, from PBEsol's ground state, in PBEsol, then r²SCAN, 2 runs (245 atoms): 828 to 1,177 s each on 32 vCPUs (AMD EPYC, Intel Xeon)."]}